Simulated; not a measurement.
{"formula": "FrAcF4", "space_group": "P4/mmm", "property": "spin–orbit splittings at the band edges", "method": {"name": "r²SCAN with spin–orbit coupling", "program": "dft", "known_error": "In our tests on 11 semiconductors with no atom heavier than tellurium, r²SCAN's split-off energies were typically 5% under the measured ones (in Carrier and Wei, arXiv:cond-mat/0403409), while its gaps are usually too narrow, and its spin splittings have had only one test against measurement (Sakano et al., arXiv:1205.3005)."}, "notes": ["The bands, and so the gap, were made self-consistent with spin–orbit coupling, with no atom moved.", "The crystal has an inversion, which with time reversal keeps every level twofold, so no band's spins are split.", "The remaining notes are on the crystal's structure and ground state.", "Nearly all the compounds of Fr from which the hull is built are copies of like elements' compounds, so a missing competing phase is likelier than usual.", "The gap of a halide in r²SCAN is typically 25 to 35% too narrow, by our tests.", "With spin–orbit coupling a gap in r²SCAN is usually too narrow, so it needn't be nearer the real one than the gap without."], "caution": "Some of these results are doubtful; see the notes after them.", "structure": {"cell": {"a": 4.261, "c": 7.183}, "sites": [["Fr", "1a", 0, 0, 0], ["Ac", "1d", 0.5, 0.5, 0.5], ["F", "4i", 0, 0.5, 0.3095]], "relaxed_in": "r²SCAN", "starting_structure": "a guess, made by putting other elements into another crystal's structure, with its cell estimated from like compounds, by learned potentials and a fit to DFT's volumes"}, "values": {"r²SCAN_gap_without_the_coupling_eV": 6.21, "r²SCAN_gap_with_the_coupling_eV": 6.03, "valence_top_at": "X", "conduction_bottom_at": "Γ", "valence_spin_splitting_meV": 0, "valence_spin_splitting_coefficient_α_eV_Å": 0, "conduction_spin_splitting_meV": 0, "conduction_spin_splitting_coefficient_α_eV_Å": 0}, "ground_state": {"method": "r²SCAN", "program": "dft", "energy_above_hull_meV_per_atom": 10, "magnetic_order": "none"}, "notes_on_the_results": {"notes": ["Without the coupling, the valence edge at X has three levels within 397 meV. With it, the second pair of levels there lies 337 meV lower than the first, and the third 547 meV lower. The closest fit to one threefold level has a split-off energy of 271 meV. That doesn't count as a value, since levels so far apart may be unrelated, and fit by chance.", "Without the coupling, the conduction edge isn't a threefold level that lies clear of the other bands, so it gets no split-off energy."]}, "run_times": {"this_property": ["r²SCAN+SOC single point with band energies (6 atoms, 64 k-points, with a search for the band edges over many further k-points): 48 s on 16 vCPUs (Intel Xeon)."]}}